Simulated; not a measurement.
{"material": "amorphous Pr₀.₅Si₀.₅O₁.₀₇N₀.₄₆ on GaN", "family": "amorphous insulators on GaN and silicon carbide", "design": {"channel": "GaN", "host": "Si", "guest": "Pr", "share": 0.5, "nitrogen": 0.3}, "what": "one periodic stack of amorphous Pr₀.₅Si₀.₅O₁.₀₇N₀.₄₆ and GaN(0001), with two interfaces", "formula": "Ga120Pr22H18N142O53Si22", "method": "Quenched from the melt with the learned potential PET-MAD, and partly relaxed in r²SCAN (our DFT code) with the channel's inner planes held. The barriers use this stack's line-up, HSE06 edges for the channel, and dielectric-dependent PBE0 edges for the vibrating glass. The channel is two mirrored halves, whose backs are capped with hydrogen and face each other across a gap.", "check_against_measurements": {"summary": "Barriers for holes were compared with 18 photoemission values from three groups, mostly of simple oxides on GaN. A change of insulator within one group's values was 0.63 eV off, against 1.03 eV for predicting no change, but among the metal oxides alone it was hardly better than predicting no change. Barriers for electrons failed the same check (1.6 eV off, no better than no change), and oxynitrides, the interface's own dipole and the other properties are unchecked.", "properties": {"barrier for holes": {"bar": "missed, with an error in a change of 0.63 eV, where 0.5 was allowed and predicting no change gives 1.03", "least_change_taken_as_resolved": "0.65 eV"}}, "failed": {"barrier for electrons": "an error in a change of 1.63 eV, against a bar of 0.50 and 1.60 for predicting no change"}}, "known_limit": "Against 12 measured cases on GaN and SiC, ten of this method's conduction edges were within about 0.8 eV, as often high as low. MgO's was about 3 eV too low, and that of an oxide of Al and Ti 1.5 eV too high. So a change in the barrier for electrons between insulators was no better than predicting none. Where our DFT code holds a lanthanide's 4f shell in the core, it uses pslibrary's PAW files with an added f projector. That projector was set by agreement with VASP, so a repeat in VASP isn't wholly independent.", "caveats": ["The learned potential treated Pr as La. DFT has Pr with its 4f shell in the core, so the edges leave out any 4f levels.", "By our own rule, a cell is partly crystallised if its cations' strongest Bragg peak is over half a perfect crystal's. Glassy ones have 0.15 to 0.4 of it, and some lie between.", "The hybrid's gaps of these glasses can miss those of real films by about 2 eV either way. Silica's is 9.9 eV against a measured 8.9 (Afanas'ev and Stesmans, 2000), and MgO's barriers on GaN are 2.3 eV for holes and 0.1 for electrons, against a measured 1.2 and 2.8 (Supardan and colleagues, 2019)."], "against_photoemission": "This very pair wasn't compared. In the check's SiO₂ on GaN, the barrier for holes is within 0.1 eV of the median of 2 series of measurements (whose values span 1.2 eV). Nitrogen moves the valence edge, and this design may miss by another amount.", "quench_ps": 13.8, "partly_crystallised": false, "strongest_bragg_peak_of_the_cations": 0.219, "barriers_ev": {"electrons": 1.135, "holes": 0.697}, "r2scan_gap_at_one_k_point_ev": 1.351, "largest_force_left_ev_angstrom": 0.046, "structure_from_learned_potential": {"lattice_angstrom": [[9.567, 5.524, 0.0], [-9.567, 5.524, 0.0], [0.0, 0.0, 47.93]], "sites_fractional": [["Ga", 0.9898, 0.5193, 0.5846], ["Ga", 0.1592, 0.8355, 0.5905], ["Ga", 0.9999, 0.005, 0.5861], ["Ga", 0.1621, 0.3396, 0.5851], ["Ga", 0.3312, 0.6766, 0.5873], ["Ga", 0.3293, 0.1691, 0.5812], ["Ga", 0.4994, 0.503, 0.587], ["Ga", 0.6762, 0.8298, 0.5907], ["Ga", 0.498, 0.9976, 0.5772], ["Ga", 0.6669, 0.3294, 0.5831], ["Ga", 0.8373, 0.6528, 0.5848], ["Ga", 0.8331, 0.1646, 0.5887], ["N", 0.1659, 0.6763, 0.5729], ["N", 0.3297, 0.9983, 0.5719], ["N", 0.163, 0.1728, 0.5708], ["N", 0.3325, 0.5068, 0.5738], ["N", 0.5055, 0.8326, 0.5731], ["N", 0.4999, 0.3355, 0.5722], ["N", 0.6695, 0.6632, 0.5734], ["N", 0.832, 0.0001, 0.5729], ["N", 0.668, 0.1624, 0.5715], ["N", 0.8219, 0.4899, 0.5672], ["N", 0.9976, 0.836, 0.5728], ["N", 0.9944, 0.3427, 0.5737], ["Ga", 0.1668, 0.6685, 0.5319], ["Ga", 0.3303, 0.9983, 0.5304], ["Ga", 0.1644, 0.1671, 0.5305], ["Ga", 0.3333, 0.5007, 0.5321], ["Ga", 0.5015, 0.8304, 0.5313], ["Ga", 0.5012, 0.3352, 0.5311], ["Ga", 0.6677, 0.6665, 0.5323], ["Ga", 0.8326, 0.9995, 0.5323], ["Ga", 0.6696, 0.168, 0.5303], ["Ga", 0.8327, 0.4997, 0.5286], ["Ga", 0.9999, 0.834, 0.532], ["Ga", 0.9983, 0.3346, 0.5322], ["N", 0.0, 0.5, 0.5178], ["N", 0.1667, 0.8333, 0.5178], ["N", 0.0, 0.0, 0.5178], ["N", 0.1667, 0.3333, 0.5178], ["N", 0.3333, 0.6667, 0.5178], ["N", 0.3333, 0.1667, 0.5178], ["N", 0.5, 0.5, 0.5178], ["N", 0.6667, 0.8333, 0.5178], ["N", 0.5, 0.0, 0.5178], ["N", 0.6667, 0.3333, 0.5178], ["N", 0.8333, 0.6667, 0.5178], ["N", 0.8333, 0.1667, 0.5178], ["Ga", 0.0, 0.5, 0.477], ["Ga", 0.1667, 0.8333, 0.477], ["Ga", 0.0, 0.0, 0.477], ["Ga", 0.1667, 0.3333, 0.477], ["Ga", 0.3333, 0.6667, 0.477], ["Ga", 0.3333, 0.1667, 0.477], ["Ga", 0.5, 0.5, 0.477], ["Ga", 0.6667, 0.8333, 0.477], ["Ga", 0.5, 0.0, 0.477], ["Ga", 0.6667, 0.3333, 0.477], ["Ga", 0.8333, 0.6667, 0.477], ["Ga", 0.8333, 0.1667, 0.477], ["N", 0.1667, 0.6667, 0.4637], ["N", 0.3333, 1.0, 0.4637], ["N", 0.1667, 0.1667, 0.4637], ["N", 0.3333, 0.5, 0.4637], ["N", 0.5, 0.8333, 0.4637], ["N", 0.5, 0.3333, 0.4637], ["N", 0.6667, 0.6667, 0.4637], ["N", 0.8333, 1.0, 0.4637], ["N", 0.6667, 0.1667, 0.4637], ["N", 0.8333, 0.5, 0.4637], ["N", 0.0, 0.8333, 0.4637], ["N", 1.0, 0.3333, 0.4637], ["Ga", 0.1667, 0.6667, 0.4228], ["Ga", 0.3333, 1.0, 0.4228], ["Ga", 0.1667, 0.1667, 0.4228], ["Ga", 0.3333, 0.5, 0.4228], ["Ga", 0.5, 0.8333, 0.4228], ["Ga", 0.5, 0.3333, 0.4228], ["Ga", 0.6667, 0.6667, 0.4228], ["Ga", 0.8333, 1.0, 0.4228], ["Ga", 0.6667, 0.1667, 0.4228], ["Ga", 0.8333, 0.5, 0.4228], ["Ga", 0.0, 0.8333, 0.4228], ["Ga", 1.0, 0.3333, 0.4228], ["N", 0.0, 0.5, 0.4095], ["N", 0.1667, 0.8333, 0.4095], ["N", 0.0, 0.0, 0.4095], ["N", 0.1667, 0.3333, 0.4095], ["N", 0.3333, 0.6667, 0.4095], ["N", 0.3333, 0.1667, 0.4095], ["N", 0.5, 0.5, 0.4095], ["N", 0.6667, 0.8333, 0.4095], ["N", 0.5, 0.0, 0.4095], ["N", 0.6667, 0.3333, 0.4095], ["N", 0.8333, 0.6667, 0.4095], ["N", 0.8333, 0.1667, 0.4095], ["Ga", 0.0, 0.5, 0.3686], ["Ga", 0.1667, 0.8333, 0.3686], ["Ga", 0.0, 0.0, 0.3686], ["Ga", 0.1667, 0.3333, 0.3686], ["Ga", 0.3333, 0.6667, 0.3686], ["Ga", 0.3333, 0.1667, 0.3686], ["Ga", 0.5, 0.5, 0.3686], ["Ga", 0.6667, 0.8333, 0.3686], ["Ga", 0.5, 0.0, 0.3686], ["Ga", 0.6667, 0.3333, 0.3686], ["Ga", 0.8333, 0.6667, 0.3686], ["Ga", 0.8333, 0.1667, 0.3686], ["N", 0.1667, 0.6667, 0.3553], ["N", 0.3333, 1.0, 0.3553], ["N", 0.1667, 0.1667, 0.3553], ["N", 0.3333, 0.5, 0.3553], ["N", 0.5, 0.8333, 0.3553], ["N", 0.5, 0.3333, 0.3553], ["N", 0.6667, 0.6667, 0.3553], ["N", 0.8333, 1.0, 0.3553], ["N", 0.6667, 0.1667, 0.3553], ["N", 0.8333, 0.5, 0.3553], ["N", 0.0, 0.8333, 0.3553], ["N", 1.0, 0.3333, 0.3553], ["H", 0.3333, 1.0, 0.334], ["H", 0.1667, 0.1667, 0.334], ["H", 0.3333, 0.5, 0.334], ["H", 0.5, 0.8333, 0.334], ["H", 0.6667, 0.6667, 0.334], ["H", 0.6667, 0.1667, 0.334], ["H", 0.8333, 0.5, 0.334], ["H", 0.0, 0.8333, 0.334], ["H", 1.0, 0.3333, 0.334], ["Ga", 0.0048, 0.5019, 0.999], ["Ga", 0.1657, 0.8387, 0.9978], ["Ga", 0.0029, 0.0038, 0.0044], ["Ga", 0.1672, 0.3351, 0.999], ["Ga", 0.3353, 0.6616, 0.0012], ["Ga", 0.3364, 0.1711, 0.0126], ["Ga", 0.4944, 0.4955, 0.9986], ["Ga", 0.6766, 0.8317, 0.9981], ["Ga", 0.5024, 0.9944, 0.9972], ["Ga", 0.6582, 0.3228, 0.9978], ["Ga", 0.8265, 0.6515, 0.9982], ["Ga", 0.8376, 0.1696, 0.9982], ["N", 0.1702, 0.6723, 0.0124], ["N", 0.3387, 0.0016, 0.0135], ["N", 0.169, 0.1722, 0.0161], ["N", 0.331, 0.4961, 0.0147], ["N", 0.5049, 0.8307, 0.0118], ["N", 0.5048, 0.3378, 0.0154], ["N", 0.6652, 0.6606, 0.0123], ["N", 0.8341, 0.002, 0.0142], ["N", 0.6662, 0.1613, 0.0118], ["N", 0.8305, 0.4888, 0.0124], ["N", 0.9939, 0.8278, 0.0127], ["N", 0.0023, 0.336, 0.0132], ["Ga", 0.1668, 0.6668, 0.0535], ["Ga", 0.3342, 0.996, 0.055], ["Ga", 0.1643, 0.1682, 0.0565], ["Ga", 0.333, 0.499, 0.0545], ["Ga", 0.5015, 0.8332, 0.0533], ["Ga", 0.5051, 0.3385, 0.0557], ["Ga", 0.6669, 0.6664, 0.0532], ["Ga", 0.8317, 0.0002, 0.0543], ["Ga", 0.6669, 0.166, 0.053], ["Ga", 0.8332, 0.4983, 0.0534], ["Ga", 0.9987, 0.8311, 0.0538], ["Ga", 0.0, 0.3337, 0.0537], ["N", 0.0, 0.5, 0.0675], ["N", 0.1667, 0.8333, 0.0675], ["N", 0.0, 0.0, 0.0675], ["N", 0.1667, 0.3333, 0.0675], ["N", 0.3333, 0.6667, 0.0675], ["N", 0.3333, 0.1667, 0.0675], ["N", 0.5, 0.5, 0.0675], ["N", 0.6667, 0.8333, 0.0675], ["N", 0.5, 0.0, 0.0675], ["N", 0.6667, 0.3333, 0.0675], ["N", 0.8333, 0.6667, 0.0675], ["N", 0.8333, 0.1667, 0.0675], ["Ga", 0.0, 0.5, 0.1084], ["Ga", 0.1667, 0.8333, 0.1084], ["Ga", 0.0, 0.0, 0.1084], ["Ga", 0.1667, 0.3333, 0.1084], ["Ga", 0.3333, 0.6667, 0.1084], ["Ga", 0.3333, 0.1667, 0.1084], ["Ga", 0.5, 0.5, 0.1084], ["Ga", 0.6667, 0.8333, 0.1084], ["Ga", 0.5, 0.0, 0.1084], ["Ga", 0.6667, 0.3333, 0.1084], ["Ga", 0.8333, 0.6667, 0.1084], ["Ga", 0.8333, 0.1667, 0.1084], ["N", 0.1667, 0.6667, 0.1217], ["N", 0.3333, 1.0, 0.1217], ["N", 0.1667, 0.1667, 0.1217], ["N", 0.3333, 0.5, 0.1217], ["N", 0.5, 0.8333, 0.1217], ["N", 0.5, 0.3333, 0.1217], ["N", 0.6667, 0.6667, 0.1217], ["N", 0.8333, 1.0, 0.1217], ["N", 0.6667, 0.1667, 0.1217], ["N", 0.8333, 0.5, 0.1217], ["N", 0.0, 0.8333, 0.1217], ["N", 1.0, 0.3333, 0.1217], ["Ga", 0.1667, 0.6667, 0.1626], ["Ga", 0.3333, 1.0, 0.1626], ["Ga", 0.1667, 0.1667, 0.1626], ["Ga", 0.3333, 0.5, 0.1626], ["Ga", 0.5, 0.8333, 0.1626], ["Ga", 0.5, 0.3333, 0.1626], ["Ga", 0.6667, 0.6667, 0.1626], ["Ga", 0.8333, 1.0, 0.1626], ["Ga", 0.6667, 0.1667, 0.1626], ["Ga", 0.8333, 0.5, 0.1626], ["Ga", 0.0, 0.8333, 0.1626], ["Ga", 1.0, 0.3333, 0.1626], ["N", 0.0, 0.5, 0.1759], ["N", 0.1667, 0.8333, 0.1759], ["N", 0.0, 0.0, 0.1759], ["N", 0.1667, 0.3333, 0.1759], ["N", 0.3333, 0.6667, 0.1759], ["N", 0.3333, 0.1667, 0.1759], ["N", 0.5, 0.5, 0.1759], ["N", 0.6667, 0.8333, 0.1759], ["N", 0.5, 0.0, 0.1759], ["N", 0.6667, 0.3333, 0.1759], ["N", 0.8333, 0.6667, 0.1759], ["N", 0.8333, 0.1667, 0.1759], ["Ga", 0.0, 0.5, 0.2167], ["Ga", 0.1667, 0.8333, 0.2167], ["Ga", 0.0, 0.0, 0.2167], ["Ga", 0.1667, 0.3333, 0.2167], ["Ga", 0.3333, 0.6667, 0.2167], ["Ga", 0.3333, 0.1667, 0.2167], ["Ga", 0.5, 0.5, 0.2167], ["Ga", 0.6667, 0.8333, 0.2167], ["Ga", 0.5, 0.0, 0.2167], ["Ga", 0.6667, 0.3333, 0.2167], ["Ga", 0.8333, 0.6667, 0.2167], ["Ga", 0.8333, 0.1667, 0.2167], ["N", 0.1667, 0.6667, 0.2301], ["N", 0.3333, 1.0, 0.2301], ["N", 0.1667, 0.1667, 0.2301], ["N", 0.3333, 0.5, 0.2301], ["N", 0.5, 0.8333, 0.2301], ["N", 0.5, 0.3333, 0.2301], ["N", 0.6667, 0.6667, 0.2301], ["N", 0.8333, 1.0, 0.2301], ["N", 0.6667, 0.1667, 0.2301], ["N", 0.8333, 0.5, 0.2301], ["N", 0.0, 0.8333, 0.2301], ["N", 1.0, 0.3333, 0.2301], ["H", 0.3333, 1.0, 0.2514], ["H", 0.1667, 0.1667, 0.2514], ["H", 0.3333, 0.5, 0.2514], ["H", 0.5, 0.8333, 0.2514], ["H", 0.6667, 0.6667, 0.2514], ["H", 0.6667, 0.1667, 0.2514], ["H", 0.8333, 0.5, 0.2514], ["H", 0.0, 0.8333, 0.2514], ["H", 1.0, 0.3333, 0.2514], ["N", 0.0419, 0.2032, 0.6731], ["Pr", 0.3357, 0.5442, 0.6518], ["Si", 0.011, 0.4427, 0.8371], ["O", 0.318, 0.1684, 0.6197], ["O", 0.0943, 0.5896, 0.675], ["O", 0.369, 0.3174, 0.7528], ["N", 0.9074, 0.0448, 0.8553], ["O", 0.1227, 0.5782, 0.7764], ["O", 0.1523, 0.453, 0.8207], ["N", 0.8031, 0.484, 0.6836], ["N", 0.0324, 0.0415, 0.6267], ["Si", 0.7251, 0.1911, 0.8144], ["O", 0.0001, 0.7463, 0.6949], ["Si", 0.9718, 0.5847, 0.6959], ["O", 0.6809, 0.0425, 0.8319], ["O", 0.3762, 0.4362, 0.8624], ["O", 0.0585, 0.5105, 0.8674], ["O", 0.8421, 0.5274, 0.7741], ["O", 0.3282, 0.6223, 0.9627], ["Si", 0.3193, 0.4791, 0.948], ["Pr", 0.264, 0.8509, 0.6703], ["O", 0.7105, 0.5533, 0.7316], ["N", 0.3226, 0.5106, 0.9124], ["O", 0.3333, 0.7092, 0.6252], ["Pr", 0.9807, 0.3476, 0.9086], ["Si", 0.2847, 0.1135, 0.8861], ["N", 0.9174, 0.5975, 0.6173], ["Si", 0.9528, 0.0069, 0.8875], ["N", 0.8774, 0.2764, 0.835], ["Si", 0.2619, 0.9544, 0.7428], ["O", 0.4837, 0.9709, 0.9579], ["O", 0.6391, 0.7337, 0.8516], ["O", 0.1094, 0.0194, 0.8791], ["Si", 0.7259, 0.5782, 0.766], ["O", 0.7808, 0.1171, 0.6959], ["N", 0.6997, 0.8149, 0.6293], ["Pr", 0.2623, 0.6166, 0.7212], ["Si", 0.9216, 0.5611, 0.941], ["O", 0.8694, 0.7298, 0.847], ["N", 0.3034, 0.9904, 0.7771], ["O", 0.0653, 0.3181, 0.7709], ["O", 0.7321, 0.1764, 0.7811], ["O", 0.8381, 0.9182, 0.6843], ["O", 0.3487, 0.3273, 0.8075], ["Pr", 0.8921, 0.4004, 0.6441], ["O", 0.7714, 0.1487, 0.8868], ["O", 0.303, 0.7622, 0.8862], ["O", 0.9695, 0.0978, 0.7249], ["O", 0.1377, 0.9849, 0.734], ["Si", 0.9107, 0.0881, 0.6929], ["N", 0.8222, 0.6136, 0.9588], ["Pr", 0.8724, 0.264, 0.7386], ["O", 0.6188, 0.2498, 0.8192], ["Si", 0.0157, 0.1687, 0.9501], ["Si", 0.1741, 0.9135, 0.8011], ["O", 0.4087, 0.7519, 0.6827], ["O", 0.3073, 0.0011, 0.9036], ["O", 0.2341, 0.0779, 0.6693], ["Si", 0.2915, 0.3692, 0.8927], ["O", 0.9742, 0.5482, 0.8199], ["O", 0.5811, 0.2759, 0.9623], ["Pr", 0.2386, 0.2293, 0.709], ["Si", 0.5219, 0.1781, 0.7043], ["Pr", 0.913, 0.8496, 0.7266], ["O", 0.3969, 0.0888, 0.727], ["Si", 0.9981, 0.6066, 0.7879], ["O", 0.3458, 0.169, 0.8549], ["O", 0.3317, 0.5201, 0.7773], ["N", 0.6636, 0.2749, 0.7269], ["N", 0.8523, 0.1638, 0.6284], ["N", 0.9676, 0.0958, 0.9176], ["O", 0.2521, 0.8204, 0.7273], ["O", 0.2129, 0.8593, 0.8291], ["N", 0.1786, 0.8853, 0.9602], ["O", 0.5081, 0.0819, 0.6778], ["Pr", 0.264, 0.7635, 0.9356], ["N", 0.4515, 0.4595, 0.9608], ["Pr", 0.6422, 0.9429, 0.6583], ["Si", 0.8092, 0.1219, 0.8558], ["O", 0.1329, 0.2964, 0.8794], ["Pr", 0.5442, 0.3948, 0.841], ["Pr", 0.9448, 0.8476, 0.9412], ["O", 0.7919, 0.7462, 0.7699], ["Pr", 0.3942, 0.6561, 0.8662], ["N", 0.8343, 0.8351, 0.8958], ["Pr", 0.5116, 0.314, 0.646], ["Pr", 0.8289, 0.8587, 0.8159], ["Si", 0.751, 0.7105, 0.8712], ["Pr", 0.6116, 0.454, 0.93], ["O", 0.7246, 0.8484, 0.9606], ["N", 0.5119, 0.3274, 0.6954], ["N", 0.1624, 0.8838, 0.6289], ["Si", 0.1659, 0.4603, 0.786], ["O", 0.4836, 0.4867, 0.6258], ["Si", 0.1845, 0.0433, 0.6365], ["N", 0.5829, 0.4899, 0.7856], ["O", 0.0296, 0.5334, 0.9596], ["O", 0.8246, 0.4241, 0.9221], ["Si", 0.011, 0.1813, 0.6381], ["Pr", 0.8799, 0.7765, 0.6456], ["Pr", 0.6938, 0.996, 0.9326], ["O", 0.0798, 0.9887, 0.8094], ["O", 0.6774, 0.3055, 0.6213], ["Pr", 0.1557, 0.203, 0.8354], ["O", 0.9971, 0.5138, 0.7238], ["N", 0.3381, 0.2563, 0.9071], ["Si", 0.408, 0.4193, 0.7791], ["N", 0.8661, 0.1712, 0.9593], ["O", 0.1398, 0.3341, 0.6245], ["O", 0.0477, 0.7687, 0.7854], ["O", 0.2893, 0.4557, 0.6993], ["O", 0.6694, 0.5484, 0.8814], ["Pr", 0.3512, 0.1127, 0.9488], ["Si", 0.6787, 0.4221, 0.7093], ["Pr", 0.5186, 0.2145, 0.7715], ["O", 0.048, 0.0578, 0.9671], ["O", 0.0221, 0.6833, 0.9177], ["N", 0.1589, 0.3321, 0.9574], ["Pr", 0.1016, 0.7639, 0.8692]]}, "structure_after_r2scan": {"lattice_angstrom": [[9.567, 5.524, 0.0], [-9.567, 5.524, 0.0], [0.0, 0.0, 47.93]], "sites_fractional": [["Ga", 0.9909, 0.5197, 0.5846], ["Ga", 0.1599, 0.835, 0.5908], ["Ga", 0.0009, 0.0052, 0.5865], ["Ga", 0.1622, 0.3395, 0.5858], ["Ga", 0.3329, 0.6783, 0.5878], ["Ga", 0.3304, 0.1692, 0.5811], ["Ga", 0.4985, 0.5024, 0.5875], ["Ga", 0.6784, 0.8293, 0.5913], ["Ga", 0.4989, 0.9975, 0.578], ["Ga", 0.6668, 0.3293, 0.5833], ["Ga", 0.8365, 0.6519, 0.5853], ["Ga", 0.8336, 0.1638, 0.5892], ["N", 0.1671, 0.6766, 0.573], ["N", 0.3304, 0.9983, 0.5719], ["N", 0.164, 0.1736, 0.5711], ["N", 0.3321, 0.5068, 0.5741], ["N", 0.5069, 0.8329, 0.5733], ["N", 0.5003, 0.336, 0.5721], ["N", 0.6691, 0.6621, 0.5736], ["N", 0.8336, 0.0004, 0.5731], ["N", 0.6687, 0.1626, 0.5717], ["N", 0.8224, 0.4898, 0.5673], ["N", 0.9979, 0.8356, 0.5732], ["N", 0.9951, 0.3428, 0.574], ["Ga", 0.1671, 0.6687, 0.5321], ["Ga", 0.3306, 0.9982, 0.5307], ["Ga", 0.1644, 0.1673, 0.5308], ["Ga", 0.3331, 0.5008, 0.5324], ["Ga", 0.5018, 0.8307, 0.5316], ["Ga", 0.5014, 0.3356, 0.5312], ["Ga", 0.6676, 0.6663, 0.5326], ["Ga", 0.8328, 0.9995, 0.5326], ["Ga", 0.6696, 0.1678, 0.5307], ["Ga", 0.8326, 0.4997, 0.5288], ["Ga", 0.9999, 0.834, 0.5323], ["Ga", 0.9984, 0.3347, 0.5325], ["N", 0.0, 0.5, 0.5178], ["N", 0.1667, 0.8333, 0.5178], ["N", 0.0, 0.0, 0.5178], ["N", 0.1667, 0.3333, 0.5178], ["N", 0.3333, 0.6667, 0.5178], ["N", 0.3333, 0.1667, 0.5178], ["N", 0.5, 0.5, 0.5178], ["N", 0.6667, 0.8333, 0.5178], ["N", 0.5, 0.0, 0.5178], ["N", 0.6667, 0.3333, 0.5178], ["N", 0.8333, 0.6667, 0.5178], ["N", 0.8333, 0.1667, 0.5178], ["Ga", 0.0, 0.5, 0.477], ["Ga", 0.1667, 0.8333, 0.477], ["Ga", 0.0, 0.0, 0.477], ["Ga", 0.1667, 0.3333, 0.477], ["Ga", 0.3333, 0.6667, 0.477], ["Ga", 0.3333, 0.1667, 0.477], ["Ga", 0.5, 0.5, 0.477], ["Ga", 0.6667, 0.8333, 0.477], ["Ga", 0.5, 0.0, 0.477], ["Ga", 0.6667, 0.3333, 0.477], ["Ga", 0.8333, 0.6667, 0.477], ["Ga", 0.8333, 0.1667, 0.477], ["N", 0.1667, 0.6667, 0.4637], ["N", 0.3333, 1.0, 0.4637], ["N", 0.1667, 0.1667, 0.4637], ["N", 0.3333, 0.5, 0.4637], ["N", 0.5, 0.8333, 0.4637], ["N", 0.5, 0.3333, 0.4637], ["N", 0.6667, 0.6667, 0.4637], ["N", 0.8333, 1.0, 0.4637], ["N", 0.6667, 0.1667, 0.4637], ["N", 0.8333, 0.5, 0.4637], ["N", 0.0, 0.8333, 0.4637], ["N", 1.0, 0.3333, 0.4637], ["Ga", 0.1667, 0.6667, 0.4228], ["Ga", 0.3333, 1.0, 0.4228], ["Ga", 0.1667, 0.1667, 0.4228], ["Ga", 0.3333, 0.5, 0.4228], ["Ga", 0.5, 0.8333, 0.4228], ["Ga", 0.5, 0.3333, 0.4228], ["Ga", 0.6667, 0.6667, 0.4228], ["Ga", 0.8333, 1.0, 0.4228], ["Ga", 0.6667, 0.1667, 0.4228], ["Ga", 0.8333, 0.5, 0.4228], ["Ga", 0.0, 0.8333, 0.4228], ["Ga", 1.0, 0.3333, 0.4228], ["N", 0.0, 0.5, 0.4095], ["N", 0.1667, 0.8333, 0.4095], ["N", 0.0, 0.0, 0.4095], ["N", 0.1667, 0.3333, 0.4095], ["N", 0.3333, 0.6667, 0.4095], ["N", 0.3333, 0.1667, 0.4095], ["N", 0.5, 0.5, 0.4095], ["N", 0.6667, 0.8333, 0.4095], ["N", 0.5, 0.0, 0.4095], ["N", 0.6667, 0.3333, 0.4095], ["N", 0.8333, 0.6667, 0.4095], ["N", 0.8333, 0.1667, 0.4095], ["Ga", 0.0, 0.5, 0.3686], ["Ga", 0.1667, 0.8333, 0.3686], ["Ga", 0.0, 0.0, 0.3686], ["Ga", 0.1667, 0.3333, 0.3686], ["Ga", 0.3333, 0.6667, 0.3686], ["Ga", 0.3333, 0.1667, 0.3686], ["Ga", 0.5, 0.5, 0.3686], ["Ga", 0.6667, 0.8333, 0.3686], ["Ga", 0.5, 0.0, 0.3686], ["Ga", 0.6667, 0.3333, 0.3686], ["Ga", 0.8333, 0.6667, 0.3686], ["Ga", 0.8333, 0.1667, 0.3686], ["N", 0.1667, 0.6667, 0.3553], ["N", 0.3333, 1.0, 0.3553], ["N", 0.1667, 0.1667, 0.3553], ["N", 0.3333, 0.5, 0.3553], ["N", 0.5, 0.8333, 0.3553], ["N", 0.5, 0.3333, 0.3553], ["N", 0.6667, 0.6667, 0.3553], ["N", 0.8333, 1.0, 0.3553], ["N", 0.6667, 0.1667, 0.3553], ["N", 0.8333, 0.5, 0.3553], ["N", 0.0, 0.8333, 0.3553], ["N", 1.0, 0.3333, 0.3553], ["H", 0.3333, 1.0, 0.334], ["H", 0.1667, 0.1667, 0.334], ["H", 0.3333, 0.5, 0.334], ["H", 0.5, 0.8333, 0.334], ["H", 0.6667, 0.6667, 0.334], ["H", 0.6667, 0.1667, 0.334], ["H", 0.8333, 0.5, 0.334], ["H", 0.0, 0.8333, 0.334], ["H", 1.0, 0.3333, 0.334], ["Ga", 0.0048, 0.5022, 0.9984], ["Ga", 0.1655, 0.8397, 0.9974], ["Ga", 0.0019, 0.0026, 0.0043], ["Ga", 0.1665, 0.3348, 0.9986], ["Ga", 0.335, 0.6607, 0.0008], ["Ga", 0.3367, 0.1712, 0.0117], ["Ga", 0.4945, 0.4957, 0.9983], ["Ga", 0.677, 0.8314, 0.9978], ["Ga", 0.5028, 0.9935, 0.9966], ["Ga", 0.6579, 0.3221, 0.9976], ["Ga", 0.8258, 0.651, 0.9975], ["Ga", 0.8375, 0.1694, 0.9976], ["N", 0.1701, 0.6719, 0.0121], ["N", 0.3397, 0.0021, 0.0131], ["N", 0.1692, 0.1719, 0.0157], ["N", 0.3304, 0.4953, 0.0145], ["N", 0.5048, 0.8298, 0.0115], ["N", 0.5051, 0.3378, 0.0151], ["N", 0.6657, 0.6607, 0.0122], ["N", 0.8341, 0.0023, 0.014], ["N", 0.6661, 0.1605, 0.0116], ["N", 0.8308, 0.4888, 0.012], ["N", 0.9934, 0.8273, 0.0126], ["N", 0.0023, 0.3363, 0.0128], ["Ga", 0.1667, 0.6668, 0.0532], ["Ga", 0.3345, 0.9964, 0.0546], ["Ga", 0.1646, 0.1684, 0.0562], ["Ga", 0.3329, 0.4989, 0.0543], ["Ga", 0.5015, 0.8331, 0.053], ["Ga", 0.5049, 0.3383, 0.0554], ["Ga", 0.667, 0.6664, 0.053], ["Ga", 0.8315, 0.0003, 0.0541], ["Ga", 0.6668, 0.1658, 0.0528], ["Ga", 0.8332, 0.4983, 0.0531], ["Ga", 0.9983, 0.8307, 0.0536], ["Ga", 0.9999, 0.3339, 0.0534], ["N", 0.0, 0.5, 0.0675], ["N", 0.1667, 0.8333, 0.0675], ["N", 0.0, 0.0, 0.0675], ["N", 0.1667, 0.3333, 0.0675], ["N", 0.3333, 0.6667, 0.0675], ["N", 0.3333, 0.1667, 0.0675], ["N", 0.5, 0.5, 0.0675], ["N", 0.6667, 0.8333, 0.0675], ["N", 0.5, 0.0, 0.0675], ["N", 0.6667, 0.3333, 0.0675], ["N", 0.8333, 0.6667, 0.0675], ["N", 0.8333, 0.1667, 0.0675], ["Ga", 0.0, 0.5, 0.1084], ["Ga", 0.1667, 0.8333, 0.1084], ["Ga", 0.0, 0.0, 0.1084], ["Ga", 0.1667, 0.3333, 0.1084], ["Ga", 0.3333, 0.6667, 0.1084], ["Ga", 0.3333, 0.1667, 0.1084], ["Ga", 0.5, 0.5, 0.1084], ["Ga", 0.6667, 0.8333, 0.1084], ["Ga", 0.5, 0.0, 0.1084], ["Ga", 0.6667, 0.3333, 0.1084], ["Ga", 0.8333, 0.6667, 0.1084], ["Ga", 0.8333, 0.1667, 0.1084], ["N", 0.1667, 0.6667, 0.1217], ["N", 0.3333, 1.0, 0.1217], ["N", 0.1667, 0.1667, 0.1217], ["N", 0.3333, 0.5, 0.1217], ["N", 0.5, 0.8333, 0.1217], ["N", 0.5, 0.3333, 0.1217], ["N", 0.6667, 0.6667, 0.1217], ["N", 0.8333, 1.0, 0.1217], ["N", 0.6667, 0.1667, 0.1217], ["N", 0.8333, 0.5, 0.1217], ["N", 0.0, 0.8333, 0.1217], ["N", 1.0, 0.3333, 0.1217], ["Ga", 0.1667, 0.6667, 0.1626], ["Ga", 0.3333, 1.0, 0.1626], ["Ga", 0.1667, 0.1667, 0.1626], ["Ga", 0.3333, 0.5, 0.1626], ["Ga", 0.5, 0.8333, 0.1626], ["Ga", 0.5, 0.3333, 0.1626], ["Ga", 0.6667, 0.6667, 0.1626], ["Ga", 0.8333, 1.0, 0.1626], ["Ga", 0.6667, 0.1667, 0.1626], ["Ga", 0.8333, 0.5, 0.1626], ["Ga", 0.0, 0.8333, 0.1626], ["Ga", 1.0, 0.3333, 0.1626], ["N", 0.0, 0.5, 0.1759], ["N", 0.1667, 0.8333, 0.1759], ["N", 0.0, 0.0, 0.1759], ["N", 0.1667, 0.3333, 0.1759], ["N", 0.3333, 0.6667, 0.1759], ["N", 0.3333, 0.1667, 0.1759], ["N", 0.5, 0.5, 0.1759], ["N", 0.6667, 0.8333, 0.1759], ["N", 0.5, 0.0, 0.1759], ["N", 0.6667, 0.3333, 0.1759], ["N", 0.8333, 0.6667, 0.1759], ["N", 0.8333, 0.1667, 0.1759], ["Ga", 0.0, 0.5, 0.2167], ["Ga", 0.1667, 0.8333, 0.2167], ["Ga", 0.0, 0.0, 0.2167], ["Ga", 0.1667, 0.3333, 0.2167], ["Ga", 0.3333, 0.6667, 0.2167], ["Ga", 0.3333, 0.1667, 0.2167], ["Ga", 0.5, 0.5, 0.2167], ["Ga", 0.6667, 0.8333, 0.2167], ["Ga", 0.5, 0.0, 0.2167], ["Ga", 0.6667, 0.3333, 0.2167], ["Ga", 0.8333, 0.6667, 0.2167], ["Ga", 0.8333, 0.1667, 0.2167], ["N", 0.1667, 0.6667, 0.2301], ["N", 0.3333, 1.0, 0.2301], ["N", 0.1667, 0.1667, 0.2301], ["N", 0.3333, 0.5, 0.2301], ["N", 0.5, 0.8333, 0.2301], ["N", 0.5, 0.3333, 0.2301], ["N", 0.6667, 0.6667, 0.2301], ["N", 0.8333, 1.0, 0.2301], ["N", 0.6667, 0.1667, 0.2301], ["N", 0.8333, 0.5, 0.2301], ["N", 0.0, 0.8333, 0.2301], ["N", 1.0, 0.3333, 0.2301], ["H", 0.3333, 1.0, 0.2514], ["H", 0.1667, 0.1667, 0.2514], ["H", 0.3333, 0.5, 0.2514], ["H", 0.5, 0.8333, 0.2514], ["H", 0.6667, 0.6667, 0.2514], ["H", 0.6667, 0.1667, 0.2514], ["H", 0.8333, 0.5, 0.2514], ["H", 0.0, 0.8333, 0.2514], ["H", 1.0, 0.3333, 0.2514], ["N", 0.0409, 0.1949, 0.674], ["Pr", 0.3306, 0.5421, 0.6522], ["Si", 0.0171, 0.4449, 0.837], ["O", 0.3226, 0.1657, 0.6194], ["O", 0.1018, 0.5866, 0.6744], ["O", 0.3701, 0.311, 0.7524], ["N", 0.91, 0.0426, 0.8544], ["O", 0.1295, 0.5792, 0.7759], ["O", 0.1619, 0.4586, 0.8211], ["N", 0.8105, 0.481, 0.6836], ["N", 0.0372, 0.0427, 0.627], ["Si", 0.7297, 0.1948, 0.8144], ["O", 0.0092, 0.7421, 0.6951], ["Si", 0.9792, 0.5795, 0.6957], ["O", 0.6826, 0.0469, 0.8322], ["O", 0.371, 0.4258, 0.8625], ["O", 0.0624, 0.5102, 0.8677], ["O", 0.8496, 0.5292, 0.7733], ["O", 0.3248, 0.6201, 0.9623], ["Si", 0.3191, 0.4778, 0.9476], ["Pr", 0.2676, 0.847, 0.6707], ["O", 0.7165, 0.5525, 0.7311], ["N", 0.3218, 0.5055, 0.9121], ["O", 0.3377, 0.7168, 0.6255], ["Pr", 0.9822, 0.3453, 0.9091], ["Si", 0.2846, 0.1095, 0.8855], ["N", 0.9198, 0.5983, 0.6172], ["Si", 0.9509, 0.0024, 0.8868], ["N", 0.8842, 0.2782, 0.8344], ["Si", 0.2719, 0.9526, 0.7426], ["O", 0.4846, 0.967, 0.9571], ["O", 0.6361, 0.7226, 0.8507], ["O", 0.1079, 0.0122, 0.8791], ["Si", 0.7299, 0.5757, 0.7657], ["O", 0.78, 0.1019, 0.698], ["N", 0.7066, 0.8126, 0.6295], ["Pr", 0.2652, 0.6102, 0.7216], ["Si", 0.9212, 0.5629, 0.94], ["O", 0.8717, 0.7236, 0.8484], ["N", 0.3114, 0.9911, 0.7769], ["O", 0.0644, 0.3162, 0.7724], ["O", 0.7361, 0.1783, 0.781], ["O", 0.8439, 0.9086, 0.6859], ["O", 0.3498, 0.3327, 0.8075], ["Pr", 0.8894, 0.3989, 0.6439], ["O", 0.7796, 0.1511, 0.8866], ["O", 0.3043, 0.7559, 0.8878], ["O", 0.9756, 0.092, 0.7262], ["O", 0.1511, 0.9861, 0.7328], ["Si", 0.9139, 0.0791, 0.6944], ["N", 0.821, 0.6143, 0.9581], ["Pr", 0.8767, 0.258, 0.7393], ["O", 0.6241, 0.2549, 0.8189], ["Si", 0.0149, 0.1655, 0.9498], ["Si", 0.1826, 0.9141, 0.801], ["O", 0.4141, 0.7486, 0.6829], ["O", 0.3083, 0.995, 0.9021], ["O", 0.2432, 0.0802, 0.6692], ["Si", 0.2894, 0.3622, 0.893], ["O", 0.9813, 0.5504, 0.8195], ["O", 0.5829, 0.2753, 0.962], ["Pr", 0.2446, 0.2246, 0.7087], ["Si", 0.5307, 0.174, 0.7042], ["Pr", 0.9244, 0.8451, 0.7273], ["O", 0.4115, 0.0842, 0.7277], ["Si", 0.0049, 0.608, 0.7875], ["O", 0.345, 0.1667, 0.8544], ["O", 0.3338, 0.518, 0.7753], ["N", 0.6723, 0.274, 0.7267], ["N", 0.8535, 0.1636, 0.629], ["N", 0.9655, 0.0893, 0.9175], ["O", 0.259, 0.8178, 0.7268], ["O", 0.2176, 0.8562, 0.8288], ["N", 0.1765, 0.8865, 0.9599], ["O", 0.5124, 0.0748, 0.6776], ["Pr", 0.2623, 0.7596, 0.9355], ["N", 0.4537, 0.4629, 0.9605], ["Pr", 0.6436, 0.933, 0.6609], ["Si", 0.8147, 0.1237, 0.8551], ["O", 0.1299, 0.2885, 0.8802], ["Pr", 0.5441, 0.3954, 0.8397], ["Pr", 0.9433, 0.8482, 0.9405], ["O", 0.7944, 0.7439, 0.7697], ["Pr", 0.3898, 0.6445, 0.8652], ["N", 0.8277, 0.8326, 0.8956], ["Pr", 0.5088, 0.3132, 0.6465], ["Pr", 0.8417, 0.8553, 0.8162], ["Si", 0.7484, 0.7043, 0.8713], ["Pr", 0.6113, 0.4513, 0.9297], ["O", 0.7262, 0.8462, 0.9605], ["N", 0.5174, 0.3215, 0.6954], ["N", 0.1638, 0.8823, 0.6293], ["Si", 0.1706, 0.4606, 0.7861], ["O", 0.4757, 0.482, 0.6263], ["Si", 0.1892, 0.043, 0.6368], ["N", 0.5856, 0.4821, 0.7849], ["O", 0.0297, 0.5349, 0.9588], ["O", 0.8249, 0.426, 0.9213], ["Si", 0.0109, 0.1794, 0.6392], ["Pr", 0.8934, 0.7807, 0.6459], ["Pr", 0.6978, 0.9935, 0.9316], ["O", 0.0889, 0.9902, 0.8096], ["O", 0.6752, 0.3072, 0.6214], ["Pr", 0.1598, 0.202, 0.8359], ["O", 0.0061, 0.5059, 0.7231], ["N", 0.3372, 0.2495, 0.9072], ["Si", 0.4105, 0.4159, 0.7783], ["N", 0.8665, 0.172, 0.9585], ["O", 0.1394, 0.3347, 0.6254], ["O", 0.0541, 0.7705, 0.7846], ["O", 0.2947, 0.4508, 0.6982], ["O", 0.6649, 0.5418, 0.8815], ["Pr", 0.3564, 0.1065, 0.9471], ["Si", 0.6852, 0.419, 0.7091], ["Pr", 0.5256, 0.2149, 0.7709], ["O", 0.0441, 0.0545, 0.9672], ["O", 0.023, 0.6868, 0.9174], ["N", 0.1579, 0.3302, 0.957], ["Pr", 0.1105, 0.7653, 0.8695]]}, "definitions": "The barrier for holes is the channel's valence edge less the insulator's, and that for electrons is the insulator's conduction edge less the channel's. By our own rule, the glass's valence edge passes over one filled level for every 20 anions, which in oxides usually puts it 0.2 to 0.7 eV under the highest, and with nitrogen can put it further. Its conduction edge passes over up to as many empty levels that are spread over fewer than ten atoms.", "run_times": ["r²SCAN and HSE06 on the channel's crystal in our DFT code (4 atoms): 11 s on 16 vCPUs (Intel Xeon).", "melt, quench and vibrations of the glass with PET-MAD, 6 runs (106 atoms): 2,339 to 2,824 s each on 4 vCPUs (AMD EPYC).", "r²SCAN relaxation of the glass in our DFT code, 6 runs (106 atoms): 173 to 941 s each on 16 vCPUs (AMD EPYC, Intel Xeon).", "levels of the glass in our DFT code, once with HSE06 and twice with dielectric-dependent PBE0, 6 runs (106 atoms): 170 to 222 s each on 16 vCPUs (AMD EPYC).", "melt and quench of the insulator on the channel with PET-MAD, 10 runs (287 atoms): 874 to 1,986 s each on 16 vCPUs (AMD EPYC, Intel Xeon).", "r²SCAN relaxation of the stack in our DFT code, 10 runs (377 atoms): 441 to 868 s each on 16 vCPUs (AMD EPYC)."]}